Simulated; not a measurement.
{"formula": "TiCo6P4", "space_group": "P-6m2", "property": "Bader charges", "method": {"name": "r²SCAN, with Bader's analysis of the density", "program": "our DFT code", "known_error": "In our tests on over 100 crystals, our DFT code's and VASP's mean charges of an element differed by 0.01 e in the median, and by about 0.3 e at most, in perchlorates, where our DFT code's match a calculation with all the electrons."}, "notes": ["Sites are numbered by element in the order of the structure's list, and are given only where an element's atoms differ by 0.05 e or more.", "A Bader charge is not an oxidation state: in a salt it's usually smaller, and in an alloy it also counts how the atoms share the space.", "Our own script averages the atoms' charges, and gives any maximum of the density on a bond between two like atoms of a non-metal or metalloid to those atoms.", "Electrons between the atoms, as in an electride, count as an atom's unless the density has a maximum there.", "The remaining notes are on the crystal's structure and ground state.", "r²SCAN puts the magnetic metals Cr, Fe and Co too low in energy beside many of their compounds, so one that has been made can seem unstable, most of all where that element is among its competing phases.", "r²SCAN can give a metal moments that are too large, or that the real one lacks, and can choose the wrong order."], "values": {"mean_charges_e": {"Ti": 1.53, "Co": 0.14, "P": -0.59}, "charges_of_unlike_sites_e": {"Co1": 0.24, "Co2": 0.04}, "mean_basin_volumes_Å3": {"Ti": 9.7, "Co": 9.8, "P": 13.3}}, "structure": {"cell": {"a": 6.446, "c": 3.387}, "sites": [["Ti", "1a", 0, 0, 0], ["Co", "3j", 0.534, 0.466, 0], ["Co", "3k", 0.1986, 0.8014, 0.5], ["P", "1c", "1/3", "2/3", 0], ["P", "3k", 0.8154, 0.1846, 0.5]], "relaxed_in": "r²SCAN", "starting_structure": "a calculated one, made by putting other elements into a structure from the Materials Project or the Crystallography Open Database and relaxing it with the learned potential PET-OMat"}, "ground_state": {"method": "r²SCAN", "program": "our DFT code", "energy_above_hull_meV_per_atom": 32, "magnetic_order": "ferromagnetic"}, "run_times": {"this_property": ["Our DFT code, r²SCAN single point with Bader charges (11 atoms, 1,024 k-points, spin-polarised): 58 s on 16 vCPUs (AMD EPYC)."]}}